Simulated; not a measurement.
{"formula": "La2Au4GaAl3", "space_group": "P-4m2", "property": "electric field gradients and quadrupole couplings", "method": {"name": "r²SCAN", "program": "dft", "known_error": "These runs use's own PAW data, which differ from the ground state's."}, "notes": ["The gradients are for atoms at rest. Vzz is the tensor's principal value of largest size. A coupling is the size of eQVzz/h, for the isotope's tabulated quadrupole moment Q (Stone, IAEA, INDC(NDS)-0833, 2021). A site's number counts its element's sites in the structure's order.", "Spin–orbit coupling is left out, which can move the gradients at and beside Au. In our tests it moved some heavy elements' by next to nothing, and Bi's in Bi₂Se₃ by over half.", "At La, Ga, Al1 and Al2, a coarser mesh of k-points may change the gradient by up to a quarter, or by 0.04 × 10²¹ V/m² where it is small."], "caution": "Some of these results are doubtful; see the notes after them.", "structure": {"cell": {"a": 4.463, "c": 10.442}, "sites": [["La", "2g", 0, 0.5, 0.2521], ["Au", "1a", 0, 0, 0], ["Au", "1b", 0.5, 0.5, 0], ["Au", "2g", 0, 0.5, 0.6306], ["Ga", "1c", 0.5, 0.5, 0.5], ["Al", "1d", 0, 0, 0.5], ["Al", "2g", 0, 0.5, 0.8727]], "relaxed_in": "r²SCAN", "starting_structure": "a calculated one from the Alexandria database"}, "values": {"sites": {"La": {"Vzz_1e21_V_per_m2": 5.88, "asymmetry": 0.24, "isotope": "139La", "quadrupole_coupling_size_MHz": 29.3, "highest_NQR_line_MHz": 6.23}, "Au1": {"Vzz_1e21_V_per_m2": -10.6, "asymmetry": 0.0, "Vzz_axis": "along c", "isotope": "197Au", "quadrupole_coupling_size_MHz": 140, "highest_NQR_line_MHz": 70.1}, "Au2": {"Vzz_1e21_V_per_m2": -11.1, "asymmetry": 0.0, "Vzz_axis": "along c", "isotope": "197Au", "quadrupole_coupling_size_MHz": 147, "highest_NQR_line_MHz": 73.7}, "Au3": {"Vzz_1e21_V_per_m2": 4.1, "asymmetry": 0.59, "Vzz_axis": "along c (towards a neighbouring Al)", "isotope": "197Au", "quadrupole_coupling_size_MHz": 54.2, "highest_NQR_line_MHz": 28.6}, "Ga": {"Vzz_1e21_V_per_m2": -2.49, "asymmetry": 0.0, "isotope": "69Ga", "quadrupole_coupling_size_MHz": 10.3, "highest_NQR_line_MHz": 5.15}, "Al1": {"Vzz_1e21_V_per_m2": -1.31, "asymmetry": 0.0, "isotope": "27Al", "quadrupole_coupling_size_MHz": 4.66, "highest_NQR_line_MHz": 1.4}, "Al2": {"Vzz_1e21_V_per_m2": -0.06, "asymmetry": 0.3, "isotope": "27Al", "quadrupole_coupling_size_MHz": 0.212, "highest_NQR_line_MHz": 0.062}}}, "ground_state": {"method": "r²SCAN", "program": "dft", "energy_above_hull_meV_per_atom": 8, "magnetic_order": "none"}, "notes_on_the_results": {"notes": ["At Au3, a coarser mesh of k-points changes the gradient by 5%.", "By Löwdin's projections in the DFT code, Au1's d orbitals hold 9.59 electrons, and dxy + dx²−y² − (dxz + dyz)/2 − dz² is +0.02, with z along the axis of Vzz; Au2's d orbitals hold 9.59 electrons, and dxy + dx²−y² − (dxz + dyz)/2 − dz² is +0.02, with z along the axis of Vzz; Au3's d orbitals hold 9.52 electrons, and dxy + dx²−y² − (dxz + dyz)/2 − dz² is −0.01, with z along the axis of Vzz. These counts move charge from anions to cations, so they compare only between sites with like neighbours, and to about 0.03 electron. A positive imbalance makes Vzz more positive, but uneven p orbitals, which aren't counted, often outweigh it.", "The gradient at Au1, Au2 and Au3 is less sure than the known error says. Those of linear gold(I) were 11 to 38% too small, and those of square-planar gold(III) up to 1.9 mm/s off, most of all where the measured one is near zero."]}, "run_times": {"this_property": ["r²SCAN single point with electric field gradients (10 atoms, 1,960 k-points): 8.5 min on 4 vCPUs (Intel Xeon).", "r²SCAN single point with electric field gradients on a coarser k-mesh as a check (10 atoms, 864 k-points): 58 s on 4 vCPUs (Intel Xeon).", "r²SCAN single point (10 atoms, 432 k-points): 46 s on 4 vCPUs (AMD EPYC).", "Together these used 41 vCPU-minutes."]}}